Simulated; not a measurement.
{"series": "A molecule parts over two of the surface's atoms (the etchant: HX; the proton's relay: none; the surface: bare monoclinic HfO₂(001); the earlier steps: 1 × HX on one Hf; the atoms to which its halves are drawn: Hf and O)", "what_changes": "the halogen X", "about": "These values are gathered from the members' own records, and the series may have further members that aren't given here. A pair of members is compared in the methods that have both. The methods disagree on it if two put it in opposite orders, each by more than any stated margin, and it's otherwise too close to tell if one is within that margin. Signs are counted likewise. A percentage is null where the mean size is within the margin. Agreement between methods doesn't show that they're right.", "quantities": [{"quantity": "the adsorption energy, in eV", "methods_and_checks": ["Plane-wave PAW DFT on slabs in the DFT code, with no zero-point terms. A learned potential proposed the structures, r²SCAN+rVV10 converged them, and any other method is a single point on those. This sort of step hasn't been checked against measurements. Where 17 saddles from the same search were set against experiments, mostly for small molecules on silicon and metals, r²SCAN+rVV10's energy from the gas was off by 0.38 eV on average (70% of their mean size), and too low in 16. RPBE has no dispersion term, so can put a state that dispersion binds, as it does a large adsorbed molecule, far too high. The methods' agreement is therefore also counted without it."], "members": [{"member": "F", "note": "In its path's product the new halogen lies nearer to a second cation, Hf82.", "r²SCAN+rVV10": -0.88, "HSE06-D3(BJ)": -0.7, "rev-vdW-DF2": -0.68, "RPBE": -0.22, "ωB97M-V": -0.79}, {"member": "Cl", "note": "In its path's product the new halogen also bridges to a second cation, Hf83.", "r²SCAN+rVV10": -0.3, "HSE06-D3(BJ)": -0.31, "rev-vdW-DF2": -0.22, "RPBE": 0.19, "ωB97M-V": -0.3}, {"member": "Br", "note": "Its own record lists a doubt. In its product the new halogen lies nearer to a second cation, Hf82.", "HSE06-D3(BJ)": -0.57, "rev-vdW-DF2": -0.42, "RPBE": 0.07, "ωB97M-V": -0.55}]}, {"quantity": "the reaction energy, in eV", "methods_and_checks": ["Plane-wave PAW DFT on slabs in the DFT code, with no zero-point terms. A learned potential proposed the structures, r²SCAN+rVV10 converged them, and any other method is a single point on those. This sort of step hasn't been checked against measurements. Where 17 saddles from the same search were set against experiments, mostly for small molecules on silicon and metals, r²SCAN+rVV10's energy from the gas was off by 0.38 eV on average (70% of their mean size), and too low in 16. RPBE has no dispersion term, so can put a state that dispersion binds, as it does a large adsorbed molecule, far too high. The methods' agreement is therefore also counted without it."], "members": [{"member": "F", "note": "In its path's product the new halogen lies nearer to a second cation, Hf82. Its path ends as *HfF–F + H (on 1 O), where F99 is shared with Hf82.", "r²SCAN+rVV10": -2.65, "HSE06-D3(BJ)": -2.5, "rev-vdW-DF2": -2.29, "RPBE": -1.7, "ωB97M-V": -2.64}, {"member": "Cl", "note": "Its path ends as *HfCl–Cl + H (on 1 O), where Cl99 is shared with Hf83. It's to the lowest product found, which is at another bond or site than the path. The path's own is -1.12 eV in r²SCAN+rVV10. The lowest product found is another form of *HfCl–Cl + H (on 1 O). ", "r²SCAN+rVV10": -1.79, "HSE06-D3(BJ)": -1.83, "rev-vdW-DF2": -1.51, "RPBE": -0.84, "ωB97M-V": -1.81}, {"member": "Br", "note": "Its own record lists a doubt. It ends as *HfBr–Br + H (on 1 O), where Br99 is shared with Hf82. It's to the lowest product found. The first search's product gives -1.23 eV in r²SCAN+rVV10. The lowest product also has Hf83–Br97 formed, which its energy includes. The lowest product found is another form of *HfBr–Br + H (on 1 O). ", "r²SCAN+rVV10": -1.66, "HSE06-D3(BJ)": -1.77, "rev-vdW-DF2": -1.37, "RPBE": -0.68, "ωB97M-V": -1.68}], "agreement": {"margin": 0.03, "all methods but RPBE": {"on_each_member's_sign": {"agree": 3, "disagree": 0}, "on_each_pair's_order": {"agree": 3, "disagree": 0}}, "all methods": {"on_each_member's_sign": {"agree": 3, "disagree": 0}, "on_each_pair's_order": {"agree": 3, "disagree": 0}}, "HSE06-D3(BJ) against r²SCAN+rVV10": {"on_each_member's_sign": {"agree": 3, "disagree": 0}, "on_each_pair's_order": {"agree": 3, "disagree": 0}, "mean_difference": 0.0, "mean_absolute_difference_as_percent_of_the_mean_size": 4.9, "mean_absolute_difference_in_changes_between_members_as_percent_of_their_mean_size": 26.3}, "rev-vdW-DF2 against r²SCAN+rVV10": {"on_each_member's_sign": {"agree": 3, "disagree": 0}, "on_each_pair's_order": {"agree": 3, "disagree": 0}, "mean_difference": 0.31, "mean_absolute_difference_as_percent_of_the_mean_size": 15.2, "mean_absolute_difference_in_changes_between_members_as_percent_of_their_mean_size": 8.1}, "ωB97M-V against r²SCAN+rVV10": {"on_each_member's_sign": {"agree": 3, "disagree": 0}, "on_each_pair's_order": {"agree": 3, "disagree": 0}, "mean_difference": -0.01, "mean_absolute_difference_as_percent_of_the_mean_size": 0.8, "mean_absolute_difference_in_changes_between_members_as_percent_of_their_mean_size": 3.0}, "RPBE against r²SCAN+rVV10": {"on_each_member's_sign": {"agree": 3, "disagree": 0}, "on_each_pair's_order": {"agree": 3, "disagree": 0}, "mean_difference": 0.96, "mean_absolute_difference_as_percent_of_the_mean_size": 47.2, "mean_absolute_difference_in_changes_between_members_as_percent_of_their_mean_size": 3.0}}}]}